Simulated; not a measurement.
{"formula": "CuInSeS", "space_group": "Cc", "property": "point defect", "of": {"defect": "Cu vacancy"}, "method": {"name": "HSE06 supercell at one k-point, with the atoms held where r²SCAN left them after a search in PBEsol, and corrected for its size", "program": "VASP 6.6.1, with our DFT code for the band gap and the permittivities, and pydefect 0.10.1 for the correction"}, "notes": ["A shallow level's depth isn't the hybrid's own, since the model takes its mass and permittivity from the study in r²SCAN.", "The remaining notes are on the crystal's structure and ground state.", "r²SCAN puts Cu's and Ag's filled d levels too high, so such a compound's gap is typically 0.6 to 1.1 eV too narrow, and can close."], "caution": "Some of these results are doubtful; see the notes after them.", "values": {"host_band_gap_eV": 1.0, "stable_charges": [0, -1], "transition_levels": [{"charges": "0/-1", "above_valence_band_eV": 0.05, "below_conduction_band_eV": 0.95, "kind": "shallow acceptor"}]}, "structure": {"cell": {"a": 8.006, "b": 8.007, "c": 6.958, "beta": 125.06}, "sites": [["Cu", "4a", 0, 0.1088, 0], ["In", "4a", 0.0193, 0.3709, 0.4992], ["Se", "4a", 0.3713, 0.1419, 0.2489], ["S", "4a", 0.401, 0.3873, 0.7497]], "relaxed_in": "r²SCAN", "starting_structure": "a calculated one from the Open Quantum Materials Database"}, "ground_state": {"method": "r²SCAN", "program": "our DFT code", "energy_above_hull_meV_per_atom": 2, "magnetic_order": "none"}, "notes_on_the_results": {"notes": ["Charges from +1 to −1 were calculated, in a supercell of 48 atoms whose images lie 10.6 Å apart. There, at one mean-value k-point, away from Γ, VASP relaxed six defect structures with PBEsol, and then, with r²SCAN, the best at each charge that the defect held. A relaxation stops, often at its first step in the second functional, once it is predicted to gain under 4 meV more in the first or 8 meV in the second, and that gain is counted. One that runs out of steps may have up to 50 meV left. The size correction (after Kumagai and Oba) uses a static permittivity of 11.5 to 12.0 by axis, from our DFT code's perturbation theory with r²SCAN. That functional gives this crystal a direct gap of only 0.25 eV, so the permittivity is a rough one, from a coarse k-mesh that avoids the points of high symmetry.", "VASP then ran HSE06 on two of the defect's structures and on the perfect cell, with the atoms held. Those are the states that were stable in r²SCAN or might become so, and the hybrid hasn't tested any other charge. The valence-band top is the perfect cell's highest level, moved by r²SCAN's step from its k-point to the true top, and the gap of 1.0 eV is HSE06's by our DFT code.", "As the Fermi level rises through the gap, the defect's charge goes from 0 to −1. (0/−1) is shallow: no deeper state of its hole was found, and a hydrogen-like model with a calculated band mass of 0.51 free-electron masses binds it by roughly 0.05 eV. No positive state was found to be stable in the gap.", "Counting from the valence-band top, the study from r²SCAN's energies, in the same gap, has (0/−1) shallow, about 0.05 eV from the valence-band top by a hydrogen-like model.", "At a charge of −1, its 2 nearest S (at first 2.29 Å away) move by under 0.05 Å on average, and its 2 nearest Se (at first 2.45 Å away) move about 0.1 Å inwards.", "In HSE06 some of the charge is in a band at a charge of 0, so that state is left out.", "These further numbers aren't settled. A state at a charge of 0 isn't counted, since some of the charge is in a band. If it is counted, then by HSE06's own states, at 0 and −1, (0/−1) lies 0.04 eV above the valence-band top. The energy of so spread a hole depends on the cell. At its one k-point, the perfect crystal's highest filled level lies 0.17 eV below the valence-band top, and the hole gains up to 0.12 eV by exchange with itself."], "on_the_method": {"known_error": "This sort of defect wasn't checked systematically, but donors' levels deeper than 0.1 eV were 0.3 eV from measured ones on average, and anion vacancies' 0.5 eV."}}, "run_times": {"this_property": ["Our DFT code, r²SCAN single point (8 atoms, 60 k-points): 11 s on 4 vCPUs (AMD EPYC).", "Our DFT code, HSE06 single point with band energies (8 atoms, 75 k-points, bands at 1 k-point): 77 s on 16 vCPUs (AMD EPYC).", "Our DFT code, r²SCAN single point with band energies (8 atoms, 5×5×5 k-mesh, bands at 4 k-points): 16 s on 4 vCPUs (AMD EPYC).", "Our DFT code, r²SCAN DFPT permittivity and Born charges with their ground state (8 atoms, 48 k-points): 2.9 min on 16 vCPUs (AMD EPYC).", "Our DFT code, r²SCAN DFPT Γ-point phonons with their ground state (8 atoms, 48 k-points): 13 min on 16 vCPUs (AMD EPYC).", "pydefect, finite-size charge corrections, 6 runs: 2 s each on 4 vCPUs (AMD EPYC), summing to 12 s.", "Its runs, timed or not, include those on the perfect crystal, and the semilocal search for the defect's structures."]}}